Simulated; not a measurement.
{"material": "amorphous Ta₀.₆La₀.₄O₁.₈N₀.₂ on Si", "family": "amorphous insulators on silicon, germanium and other cubic channels", "design": {"channel": "Si", "host": "Ta", "guest": "La", "share": 0.4, "nitrogen": 0.1}, "what": "one cell of amorphous Ta₀.₆La₀.₄O₁.₈N₀.₂", "formula": "La13Ta19N6O58", "method": "Quenched from the melt with the learned potential PET-MAD, which also gave the vibrations, and relaxed with its cell in r²SCAN (our DFT code). The gap with vibrations is from one snapshot, so its difference from the gap at rest is noisy. A gap is at Γ. It passes over one filled level for every 20 anions, and up to as many empty ones that are spread over fewer than ten atoms. The optical permittivity is from r²SCAN in VASP.", "check_against_measurements": {"summary": "This method failed its check, against internal photoemission from one group on 12 channels and photoemission from seven groups on silicon. Between channels, a change in the insulator's conduction edge over the channel's valence edge was 0.68 eV off (root mean square), where 0.5 was allowed and predicting no change gives 0.70. A change of insulator was 0.69 eV off for electrons, against 0.64, and 0.87 for holes, against 0.92. Without silica, both were about twice as far off as predicting no change. Against internal photoemission, the conduction edges of insulators other than silica lay 0.5 eV too low on silicon, on average, and 0.5 eV too high on germanium. Barriers for holes were 0.7 eV too high on average, and Al₂O₃'s and HfO₂'s on silicon 0.9 to 2.3 eV too high. Nine of the alloy channels weren't compared, SiGe among them. The channel's gap, which the barrier for electrons subtracts, is unchecked, as are the density, the permittivity and the bonds.", "properties": {}}, "caveats": ["By our own rule, a cell is partly crystallised if its cations' strongest Bragg peak is over half a perfect crystal's. Glassy ones have 0.15 to 0.4 of it, and some lie between.", "The hybrid's gaps of these glasses can miss those of real films by about 2 eV either way. Silica's is 9.9 eV against a measured 8.9 (Afanas'ev and Stesmans, 2000)."], "quench_ps": 14.1, "partly_crystallised": false, "density_g_cm3": 7.176, "optical_permittivity_zz": 4.327, "gap_ev": {"r2scan": 3.492, "hse06": 4.418, "dielectric_dependent_pbe0": 5.017, "dielectric_dependent_pbe0_with_vibrations": 5.046}, "cations": {"La": {"anions_around": 7.231, "median_bond_angstrom": 2.514}, "Ta": {"anions_around": 5.474, "median_bond_angstrom": 1.951}}, "largest_force_left_ev_angstrom": 0.04, "structure_from_learned_potential": {"lattice_angstrom": [[11.354, 0.0, 0.0], [0.0, 11.354, 0.0], [0.0, 0.0, 11.354]], "sites_fractional": [["O", 0.6391, 0.3599, 0.5693], ["La", 0.3536, 0.3077, 0.872], ["O", 0.4237, 0.5558, 0.4403], ["O", 0.7825, 0.9587, 0.4738], ["Ta", 0.7093, 0.8254, 0.4083], ["O", 0.7337, 0.4298, 0.0614], ["O", 0.6955, 0.5842, 0.9079], ["Ta", 0.4877, 0.2828, 0.1296], ["O", 0.715, 0.8155, 0.7657], ["O", 0.6255, 0.8006, 0.0926], ["O", 0.3678, 0.8272, 0.3177], ["O", 0.5804, 0.1543, 0.4146], ["O", 0.8903, 0.2566, 0.0593], ["O", 0.2036, 0.4369, 0.4926], ["La", 0.9964, 0.361, 0.906], ["Ta", 0.068, 0.0159, 0.7905], ["O", 0.434, 0.6429, 0.1523], ["O", 0.8215, 0.7884, 0.2756], ["Ta", 0.207, 0.6485, 0.7393], ["O", 0.6579, 0.275, 0.2263], ["N", 0.3589, 0.6584, 0.6681], ["O", 0.4133, 0.2379, 0.6817], ["Ta", 0.9859, 0.7711, 0.2393], ["Ta", 0.5333, 0.2334, 0.5567], ["Ta", 0.83, 0.3518, 0.6301], ["N", 0.9575, 0.4222, 0.5269], ["O", 0.1808, 0.3254, 0.7641], ["O", 0.4511, 0.3706, 0.27], ["O", 0.1593, 0.3507, 0.0485], ["N", 0.3454, 0.1887, 0.1041], ["O", 0.388, 0.2844, 0.4661], ["O", 0.0208, 0.6581, 0.3543], ["Ta", 0.4915, 0.7824, 0.206], ["La", 0.9416, 0.0941, 0.4262], ["O", 0.6019, 0.9247, 0.3004], ["Ta", 0.662, 0.3958, 0.9099], ["O", 0.8014, 0.0782, 0.2384], ["O", 0.0991, 0.5286, 0.6957], ["Ta", 0.8135, 0.3239, 0.189], ["Ta", 0.1952, 0.2281, 0.1522], ["O", 0.4174, 0.4088, 0.0467], ["O", 0.903, 0.7563, 0.0743], ["O", 0.2158, 0.0575, 0.3372], ["O", 0.412, 0.8847, 0.094], ["Ta", 0.0144, 0.7257, 0.9472], ["O", 0.0294, 0.9149, 0.2927], ["N", 0.1222, 0.2001, 0.5345], ["N", 0.7735, 0.3471, 0.8028], ["Ta", 0.335, 0.4399, 0.3727], ["La", 0.6202, 0.5697, 0.4894], ["Ta", 0.2594, 0.1623, 0.4509], ["O", 0.9699, 0.3013, 0.7121], ["O", 0.4371, 0.0904, 0.8734], ["Ta", 0.747, 0.6567, 0.7705], ["O", 0.7874, 0.7032, 0.4926], ["La", 0.2646, 0.5739, 0.0594], ["Ta", 0.6411, 0.0856, 0.274], ["O", 0.2318, 0.0317, 0.7537], ["La", 0.3763, 0.8221, 0.5275], ["O", 0.0117, 0.1402, 0.8794], ["Ta", 0.4591, 0.6007, 0.7925], ["La", 0.7314, 0.6342, 0.1305], ["O", 0.9159, 0.685, 0.8149], ["O", 0.7449, 0.0177, 0.9058], ["Ta", 0.3987, 0.0567, 0.7203], ["La", 0.0416, 0.4423, 0.3336], ["O", 0.1819, 0.7197, 0.8907], ["La", 0.2358, 0.9318, 0.1763], ["La", 0.5537, 0.9144, 0.9383], ["La", 0.9722, 0.6454, 0.5648], ["O", 0.3515, 0.05, 0.5394], ["O", 0.5811, 0.2673, 0.9803], ["O", 0.8052, 0.5414, 0.6559], ["O", 0.8544, 0.4787, 0.2398], ["La", 0.7619, 0.0144, 0.7024], ["O", 0.1026, 0.0973, 0.1212], ["O", 0.6178, 0.6869, 0.3038], ["Ta", 0.1065, 0.3555, 0.6163], ["O", 0.2111, 0.2868, 0.3124], ["N", 0.0263, 0.9005, 0.9023], ["O", 0.1402, 0.7569, 0.6343], ["O", 0.8152, 0.2, 0.5642], ["La", 0.8966, 0.0392, 0.0325], ["O", 0.5502, 0.1017, 0.1433], ["O", 0.0403, 0.5621, 0.9874], ["O", 0.31, 0.5276, 0.8528], ["O", 0.4528, 0.9048, 0.7165], ["O", 0.968, 0.0016, 0.6597], ["O", 0.2365, 0.5132, 0.2627], ["O", 0.5768, 0.1005, 0.6471], ["O", 0.9279, 0.2677, 0.3015], ["O", 0.4751, 0.7152, 0.9002], ["O", 0.5736, 0.7923, 0.5021], ["O", 0.5974, 0.6219, 0.6888], ["O", 0.1185, 0.7539, 0.1269], ["O", 0.5228, 0.4382, 0.8193]]}, "structure_after_r2scan": {"lattice_angstrom": [[11.564, -0.064, -0.216], [-0.064, 11.089, -0.251], [-0.216, -0.251, 11.299]], "sites_fractional": [["O", 0.6469, 0.3595, 0.5678], ["La", 0.3662, 0.3066, 0.8731], ["O", 0.4321, 0.5666, 0.4611], ["O", 0.7795, 0.9754, 0.4642], ["Ta", 0.7066, 0.8294, 0.4102], ["O", 0.7174, 0.4309, 0.0668], ["O", 0.6852, 0.5822, 0.9079], ["Ta", 0.5024, 0.2929, 0.1327], ["O", 0.7166, 0.8173, 0.7681], ["O", 0.6201, 0.8275, 0.0919], ["O", 0.3623, 0.8282, 0.3043], ["O", 0.5733, 0.1591, 0.4084], ["O", 0.885, 0.2567, 0.0543], ["O", 0.2124, 0.4416, 0.5036], ["La", 0.0162, 0.3256, 0.9117], ["Ta", 0.0543, 0.9445, 0.7862], ["O", 0.4517, 0.6502, 0.1369], ["O", 0.8179, 0.7932, 0.2791], ["Ta", 0.215, 0.6466, 0.7712], ["O", 0.6694, 0.2816, 0.2357], ["N", 0.3484, 0.6638, 0.6787], ["O", 0.4113, 0.2151, 0.6747], ["Ta", 0.9776, 0.769, 0.2526], ["Ta", 0.5404, 0.2289, 0.5592], ["Ta", 0.8377, 0.3586, 0.6349], ["N", 0.9642, 0.4295, 0.5324], ["O", 0.19, 0.3214, 0.7626], ["O", 0.4573, 0.3846, 0.2776], ["O", 0.1822, 0.3555, 0.057], ["N", 0.3641, 0.1994, 0.1011], ["O", 0.3849, 0.2812, 0.4665], ["O", 0.0215, 0.6798, 0.3842], ["Ta", 0.4846, 0.8041, 0.1949], ["La", 0.9358, 0.1058, 0.4101], ["O", 0.5941, 0.9292, 0.3036], ["Ta", 0.6613, 0.3917, 0.904], ["O", 0.8017, 0.0757, 0.234], ["O", 0.1093, 0.537, 0.6994], ["Ta", 0.8171, 0.3368, 0.1835], ["Ta", 0.2152, 0.2225, 0.1521], ["O", 0.4419, 0.4195, 0.0473], ["O", 0.8976, 0.7333, 0.0853], ["O", 0.2258, 0.081, 0.2864], ["O", 0.3964, 0.8909, 0.0806], ["Ta", 0.0132, 0.7003, 0.9697], ["O", 0.026, 0.9263, 0.2746], ["N", 0.1227, 0.204, 0.515], ["N", 0.7782, 0.346, 0.802], ["Ta", 0.3401, 0.446, 0.385], ["La", 0.6343, 0.5644, 0.4825], ["Ta", 0.2579, 0.1637, 0.4344], ["O", 0.979, 0.3076, 0.7134], ["O", 0.397, 0.0881, 0.8673], ["Ta", 0.7421, 0.6572, 0.7755], ["O", 0.79, 0.7095, 0.4918], ["La", 0.2764, 0.5631, 0.0772], ["Ta", 0.646, 0.0882, 0.2728], ["O", 0.1941, 0.023, 0.7414], ["La", 0.3909, 0.8, 0.5132], ["O", 0.9646, 0.0823, 0.832], ["Ta", 0.4647, 0.6044, 0.7867], ["La", 0.7111, 0.6453, 0.128], ["O", 0.9072, 0.6781, 0.8306], ["O", 0.7362, 0.0219, 0.9118], ["Ta", 0.3523, 0.0518, 0.71], ["La", 0.0478, 0.4575, 0.3449], ["O", 0.1874, 0.7021, 0.935], ["La", 0.2107, 0.9184, 0.1356], ["La", 0.5469, 0.941, 0.9337], ["La", 0.9679, 0.674, 0.5953], ["O", 0.3228, 0.0358, 0.5224], ["O", 0.5793, 0.2604, 0.9692], ["O", 0.8024, 0.5471, 0.6508], ["O", 0.8648, 0.4955, 0.2336], ["La", 0.779, 0.0254, 0.7096], ["O", 0.1124, 0.1092, 0.075], ["O", 0.6146, 0.6956, 0.3042], ["Ta", 0.1105, 0.3588, 0.6157], ["O", 0.2169, 0.3052, 0.3086], ["N", 0.0395, 0.8799, 0.9402], ["O", 0.1294, 0.7814, 0.7158], ["O", 0.8281, 0.2037, 0.5605], ["La", 0.892, 0.0301, 0.0299], ["O", 0.5604, 0.102, 0.1368], ["O", 0.0349, 0.5312, 0.9748], ["O", 0.3243, 0.5338, 0.8629], ["O", 0.4339, 0.9135, 0.6999], ["O", 0.9421, 0.8973, 0.6659], ["O", 0.2458, 0.5342, 0.2846], ["O", 0.6054, 0.1114, 0.6441], ["O", 0.9325, 0.2788, 0.2946], ["O", 0.4934, 0.7316, 0.8865], ["O", 0.5828, 0.8009, 0.5116], ["O", 0.5944, 0.6171, 0.6811], ["O", 0.1048, 0.7255, 0.1452], ["O", 0.5249, 0.4314, 0.8078]]}, "run_times": ["r²SCAN and HSE06 on the channel's crystal in our DFT code (8 atoms): 26 s on 16 vCPUs (Intel Xeon).", "melt, quench and vibrations of the glass with PET-MAD, 6 runs (96 atoms): 1,421 to 2,317 s each on 4 vCPUs (AMD EPYC).", "r²SCAN relaxation of the glass in our DFT code, 6 runs (96 atoms): 282 to 469 s each on 16 vCPUs (AMD EPYC, Intel Xeon).", "levels of the glass in our DFT code, once with HSE06 and twice with dielectric-dependent PBE0, 6 runs (96 atoms): 213 to 388 s each on 16 vCPUs (AMD EPYC).", "melt and quench of the insulator on the channel with PET-MAD, 10 runs (208 atoms): 756 to 1,163 s each on 16 vCPUs (AMD EPYC).", "r²SCAN relaxation of the stack in our DFT code, 10 runs (208 atoms): 144 to 258 s each on 16 vCPUs (AMD EPYC, Intel Xeon)."]}